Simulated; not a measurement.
{"series": "Adatoms on W(110) with Bi in a quarter of its top layer", "what_changes": "the adatom", "about": "These values are gathered from the members' own records, and the series may have further members that aren't given here. A pair of members is compared in the methods that have both. The methods disagree on it if two put it in opposite orders, each by more than any stated margin, and it's otherwise too close to tell if one is within that margin. Signs are counted likewise. A percentage is null where the mean size is within the margin. Agreement between methods doesn't show that they're right.", "quantities": [{"quantity": "adsorption energy, in eV", "methods_and_checks": ["Plane-wave PAW in the DFT code. Sites and paths were searched on a learned potential that was corrected to each member's first method, and were converged in every semilocal one, while any hybrid's values are single points. An adsorption energy is from the clean slab and the free atom, and is negative where the atom binds. Against 26 measured adsorption energies of metal atoms, nearly all on metals, r²SCAN+rVV10's median error is 26% (0.53 eV; always guessing the measured median gives 15%), and it binds too strongly in 21. That misses our mark of 10%."], "members": [{"member": "Cu", "note": "Its own record lists a doubt, and the adatom is only metastable on the surface. A rearranged structure has an adsorption energy of -4.73 eV in r²SCAN+rVV10.", "r²SCAN+rVV10": -3.457, "PBEsol": -3.476, "RPBE": -2.637}, {"member": "Mo", "note": "Its own record lists a doubt, and the adatom is only metastable on the surface. A rearranged structure has an adsorption energy of -7.64 eV in r²SCAN+rVV10.", "r²SCAN+rVV10": -4.022, "PBEsol": -5.11, "RPBE": -3.942}, {"member": "Ru", "note": "Its own record lists a doubt, and the adatom is only metastable on the surface. A rearranged structure has an adsorption energy of -8.45 eV in r²SCAN+rVV10.", "r²SCAN+rVV10": -5.59, "PBEsol": -6.531, "RPBE": -5.159}, {"member": "W", "note": "Its own record lists a doubt, and the adatom is only metastable on the surface. A rearranged structure has an adsorption energy of -9.71 eV in r²SCAN+rVV10.", "r²SCAN+rVV10": -5.587, "PBEsol": -6.448, "RPBE": -5.253}], "agreement": {"margin": 0.02, "all methods": {"on_each_member's_sign": {"agree": 4, "disagree": 0}, "on_each_pair's_order": {"agree": 5, "disagree": 1}}, "PBEsol against r²SCAN+rVV10": {"on_each_member's_sign": {"agree": 4, "disagree": 0}, "on_each_pair's_order": {"agree": 5, "disagree": 0, "too_close_to_tell": 1}, "mean_difference": -0.727, "mean_absolute_difference_as_percent_of_the_mean_size": 15.6, "mean_absolute_difference_in_changes_between_members_as_percent_of_their_mean_size": 41.3}, "RPBE against r²SCAN+rVV10": {"on_each_member's_sign": {"agree": 4, "disagree": 0}, "on_each_pair's_order": {"agree": 5, "disagree": 0, "too_close_to_tell": 1}, "mean_difference": 0.416, "mean_absolute_difference_as_percent_of_the_mean_size": 8.9, "mean_absolute_difference_in_changes_between_members_as_percent_of_their_mean_size": 29.1}}}]}